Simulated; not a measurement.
{"formula": "Ca4PdN2", "space_group": "Cmcm", "property": "relaxed structure and formation energy", "method": {"name": "r²SCAN", "program": "dft", "known_error": "On compounds other than oxides and halides in our tests, it missed measured formation enthalpies by 0.06 eV per atom and volumes by 1.6% on average. Its competing phases and elements may have used any of our builds. Put on one zero, their energies agreed within 0.13 meV per atom in nine of ten, but about one magnetic run in fifty ended in another state."}, "notes": ["A learned potential took the relaxation's first steps, and DFT finished it. No distortion of lower symmetry was looked for, except any that an order of spins or orbitals brings, so the crystal may be unstable against one.", "The hull is built from a list of measured and predicted phases of these elements, in the same method. Most of those were relaxed by a learned potential and then loosely by DFT, which in a few left the potential's cell as it was.", "In our tests the cohesive energies of 22 transition metals missed by 0.4 eV per atom on average, and a compound carries its elements' errors in proportion.", "A label such as Ca1 counts that element's sites, in the structure's order.", "The formation energy is relative to fcc Ca, fcc Pd (ferromagnetic in r²SCAN, unlike the real metal; the moments lower that metal by about 10 meV per Pd atom) and N₂ molecules.", "Our list of phases has no other structure of this formula, so none was compared."], "values": {"formation_energy_eV_per_atom": -0.812, "energy_above_hull_meV_per_atom": 66, "cohesive_energy_eV_per_atom": 3.96, "band_gap_eV": 0.73, "gap_is_direct": false, "least_direct_gap_eV": 0.86, "density_g_per_cm3": 3.58, "volume_Å3_per_atom": 19.52, "magnetic_order": "none", "dimensions_of_bonding": 3, "is_polar": false, "nearest_neighbours_Å": {"Ca–N": 2.4, "Ca–Pd": 2.87}, "neighbours": {"Ca1": "4 N at 2.61 Å, 2 Ca at 3.39 Å and 2 Pd at 3.41 Å [CaN₄ square]", "Ca2": "2 N at 2.40 Å (135° apart) and 2 Pd at 2.87 Å", "Ca3": "3 N (2 at 2.41 and 1 at 2.42 Å) and 2 Pd at 2.96 Å [CaN₃, with angles of 99 and 101°]", "Pd": "8 Ca (2 at 2.87, 4 at 2.96 and 2 at 3.41 Å)", "N": "6 Ca at 2.40 to 2.61 Å [NCa₆ octahedron, angles 79 to 99°]"}, "shortest_distances_of_other_pairs_Å": {"Ca–Ca": 3.08, "Pd–Pd": 3.68}, "lowest_mixture_of_other_formulas": [{"formula": "Ca2N", "space_group": "R-3m", "share_of_atoms": 0.429, "formation_energy_eV_per_atom": -0.897, "structure_is_from": "the Materials Project"}, {"formula": "Ca3N2", "space_group": "Ia-3", "share_of_atoms": 0.357, "formation_energy_eV_per_atom": -0.953, "structure_is_from": "the Materials Project"}, {"formula": "CaPd2", "space_group": "Fd-3m", "share_of_atoms": 0.214, "formation_energy_eV_per_atom": -0.716, "structure_is_from": "the Materials Project"}], "energy_above_that_mixture_meV_per_atom": 66}, "structure": {"cell": {"a": 3.675, "b": 12.082, "c": 12.311}, "sites": [["Ca", "4a", 0, 0, 0], ["Ca", "4c", 0, 0.4398, 0.25], ["Ca", "8f", 0, 0.2617, 0.5999], ["Pd", "4c", 0, 0.1223, 0.25], ["N", "8f", 0, 0.3637, 0.0697]], "relaxed_in": "r²SCAN", "before_relaxation": {"source": "a calculated one from the Alexandria database", "space_group": "Cmcm", "cell": {"a": 3.703, "b": 12.175, "c": 12.411}, "sites": [["Ca", "4a", 0, 0, 0], ["Ca", "4c", 0, 0.4381, 0.25], ["Ca", "8f", 0, 0.2617, 0.5999], ["Pd", "4c", 0, 0.1205, 0.25], ["N", "8f", 0, 0.3636, 0.0693]]}}, "notes_on_the_results": {"notes": ["Through its 4 N, Ca1 shares edges with 4 Ca, and corners with 12 Ca (Ca–N–Ca 92 to 169°). Through its 2 N, Ca2 shares corners with 10 Ca (Ca–N–Ca 94 to 172°). Through its 3 N, Ca3 shares edges with 3 Ca, and corners with 9 Ca (Ca–N–Ca 92 to 172°). That count leaves out Pd.", "No moments survive from a start with parallel spins.", "The band gap is indirect, from a point near k = (0.49, 0, 0.01) to a point near k = (0, 0.8, 0). The least direct gap lies at a point near k = (0.49, 0, 0.01). Here k is in the reciprocal axes of the conventional cell.", "At its size, the gap in r²SCAN is typically 20 to 40% too narrow, by our tests, and can be under half the real one."]}, "run_times": {"relaxation_and_ground_state": ["The learned potential PET-MAD, first guess at the structure, which DFT may not use (14 atoms): 10 s on 4 vCPUs (Intel Xeon).", "r²SCAN single point, 3 runs (14 atoms): from 19 s (180 k-points) to 31 s (40 k-points, spin-polarised) on 4 vCPUs (AMD EPYC), summing to 71 s.", "r²SCAN relaxation (14 atoms, 80 k-points, 4 steps): 7 s on 16 vCPUs (AMD EPYC).", "r²SCAN single point with band energies (14 atoms, 80 k-points, bands at 119 k-points): 18 s on 16 vCPUs (AMD EPYC).", "r²SCAN single point with band energies, 3 runs (14 atoms, 80 k-points): from 15 s (bands at 15 k-points) to 24 s (bands at 41 k-points) on 4 vCPUs (AMD EPYC), summing to 59 s.", "Together these used 16 vCPU-minutes."]}}